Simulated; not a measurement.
{"formula": "Ca5Al2Sb6", "space_group": "Pbam", "property": "self-trapping of a carrier as a small polaron", "of": {"carrier": "electron"}, "method": {"name": "r²SCAN+rVV10 supercell at one k-point, searched from several distortions in PBEsol, with the carrier's self-interaction avoided by taking its energy from an orbital of the distorted, neutral cell and its forces from a run with a twentieth of it, and corrected for the cell's size", "program": "VASP 6.6.1, with our DFT code for the permittivities, and pydefect 0.10.1 for the correction", "known_error": "In 34 cases in oxides and halides, of which only three were free holes, it agreed with measurement on whether a carrier traps itself."}, "notes": ["A starting distortion around a single atom was calculated for Ca, and for no other element.", "The values leave out spin–orbit coupling."], "caution": "The crystal's structure or ground state is in some doubt; see the notes after the results.", "values": {"trapping_energy_eV": 0.0}, "structure": {"cell": {"a": 12.033, "b": 14.018, "c": 4.456}, "sites": [["Ca", "2a", 0, 0, 0], ["Ca", "4g", 0.0922, 0.2477, 0], ["Ca", "4g", 0.1742, 0.513, 0], ["Al", "4h", 0.169, 0.7117, 0.5], ["Sb", "4g", 0.1612, 0.8212, 0], ["Sb", "4h", 0.0241, 0.4002, 0.5], ["Sb", "4h", 0.1562, 0.0939, 0.5]], "relaxed_in": "r²SCAN+rVV10", "starting_structure": "a calculated one from the Materials Project"}, "ground_state": {"method": "r²SCAN+rVV10", "program": "our DFT code", "energy_above_hull_meV_per_atom": 0, "magnetic_order": "none"}, "notes_on_the_results": {"notes": ["The supercell has 78 atoms, and its images lie 12.0 Å apart. In that cell, at one mean-value k-point, away from Γ, VASP relaxed three starting distortions with PBEsol, and then with r²SCAN+rVV10 the lowest that stayed localised. In r²SCAN+rVV10, at that k-point, the undistorted cell's lowest empty orbital is 60% on Sb and 35% on Ca, counting only what lies within spheres about the atoms, which would miss much of it if it is s-like. The electron's level is the energy of the lowest empty orbital of the distorted, neutral cell.", "A localised electron is only metastable, and costs 0.06 eV more than a free one at the conduction-band bottom. So the trapping energy is given as 0, though that cost is within this method's error. Its level lies 0.27 eV below that edge, and the distortion costs 0.33 eV.", "The carrier is shared by two Sb that were already bonded, and hold 25% of its orbital each. Their bond lengthens from 2.86 to 3.11 Å. The first Sb's bond to Al, of 2.81 Å, shortens by 0.09 Å, and its 6 bonds to Ca, of 3.19 to 3.49 Å, shorten by between 0.00 and 0.10 Å.", "These energies already include pydefect's correction for the cell's small size, mostly for the ions' polarisation beyond it. It lowers the electron's energy by 0.05 eV and deepens its level by 0.09 eV, but those parts depend on the supercell, and only the totals belong to the crystal. The correction uses a high-frequency permittivity of 9.9 to 11.7 by axis, and a static permittivity of 15.3 to 18.9 by axis, from our DFT code's perturbation theory with r²SCAN. That functional gives this crystal a direct gap of only 0.39 eV, so the permittivity is a rough one, from a coarse k-mesh that avoids the points of high symmetry.", "The remaining notes are on the crystal's structure and ground state.", "The ground state's band edges weren't searched for again with spin–orbit coupling, so its gap with that may be too wide.", "In r²SCAN+rVV10, a gap as narrow as this crystal's is often half the real one, or less."]}, "run_times": {"this_property": ["Our DFT code, r²SCAN single point, 2 runs (26 atoms): 22 s (12 k-points) and 56 s (81 k-points) on 4 vCPUs (Intel Xeon).", "Our DFT code, r²SCAN single point with band energies (26 atoms, 40 k-points, bands at 71 k-points): 4 s on one H100 GPU.", "Our DFT code, r²SCAN single point with band energies, 2 runs (26 atoms, 40 k-points): 28 s (bands at 12 k-points) and 73 s (bands at 7 k-points) on 4 vCPUs.", "Our DFT code, r²SCAN DFPT permittivity and Born charges with their ground state (26 atoms, 12 k-points): 5.2 min on 16 vCPUs (AMD EPYC).", "Our DFT code, r²SCAN DFPT Γ-point phonons with their ground state (26 atoms, 12 k-points): 36 min on 16 vCPUs (Intel Xeon).", "pydefect, finite-size charge corrections, 4 runs: 3 to 4 s each on 4 vCPUs (AMD EPYC), summing to 14 s."]}}